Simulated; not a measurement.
{"formula": "NaAcBe2H8", "space_group": "P-3", "property": "Bader charges", "method": {"name": "r²SCAN, with Bader's analysis of the density", "program": "our DFT code", "known_error": "In our tests on over 100 crystals, our DFT code's and VASP's mean charges of an element differed by 0.01 e in the median, and by about 0.3 e at most, in perchlorates, where our DFT code's match a calculation with all the electrons."}, "notes": ["A Bader charge is not an oxidation state: in a salt it's usually smaller, and in an alloy it also counts how the atoms share the space.", "Our own script averages the atoms' charges, and gives any maximum of the density on a bond between two like atoms of a non-metal or metalloid to those atoms.", "The values leave out spin–orbit coupling.", "The remaining notes are on the crystal's structure and ground state.", "The gap in r²SCAN is typically 20 to 30% too narrow, by our tests.", "With spin–orbit coupling a gap in r²SCAN is usually too narrow, so it needn't be nearer the real one than the gap without."], "structure": {"cell": {"a": 4.667, "c": 7.432}, "sites": [["Na", "1a", 0, 0, 0], ["Ac", "1b", 0, 0, 0.5], ["Be", "2d", "1/3", "2/3", 0.2709], ["H", "2d", "1/3", "2/3", 0.4716], ["H", "6g", 0.0687, 0.3493, 0.2274]], "relaxed_in": "r²SCAN", "starting_structure": "a calculated one from the Alexandria database"}, "values": {"mean_charges_e": {"Na": 0.87, "Ac": 2.13, "Be": 1.62, "H": -0.78}, "mean_basin_volumes_Å3": {"Na": 10.3, "Ac": 23.3, "Be": 2.2, "H": 12.7}}, "ground_state": {"method": "r²SCAN", "program": "our DFT code", "energy_above_hull_meV_per_atom": 15, "magnetic_order": "none"}, "run_times": {"this_property": ["Our DFT code, r²SCAN single point with Bader charges (12 atoms, 320 k-points): 15 s on 4 vCPUs (AMD EPYC)."]}}